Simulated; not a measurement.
{"formula": "GdAgGe", "space_group": "P-62m", "property": "sound speeds, the Debye temperature, and rough estimates of the thermal conductivity", "method": {"name": "Christoffel's equation for sound, starting from the crystal as relaxed in LAK", "program": "VASP 6.6.1", "run_in": "LAK", "by_quantity": ["Debye temperature, longitudinal speed of sound, transverse speed of sound: LAK, from the elastic constants"], "in_general": "The elastic constants, from strained cells in the ground state's own method, give the speeds and the Debye temperature. Cahill's model gives the conductivity of a glass, and Slack's formula a rough one for the crystal, with no scattering calculated and the anharmonicity guessed from Poisson's ratio. In our test on 51 measured crystals, with r²SCAN's elastic constants, Slack's was typically off by a factor of 2.6, either way. The ground state's own program gives the stresses. Our own scripts fit the elastic constants to them, and apply the published formulas."}, "structure": {"cell": {"a": 7.33, "c": 4.309}, "sites": [["Gd", "3f", 0.4154, 0, 0], ["Ag", "3g", 0.7502, 0, 0.5], ["Ge", "1a", 0, 0, 0], ["Ge", "2d", "1/3", "2/3", 0.5]], "relaxed_in": "LAK", "starting_structure": "a measured one from the Crystallography Open Database"}, "values": {"longitudinal_sound_speed_of_a_polycrystal_in_km/s": 4.2, "shear_sound_speed_of_a_polycrystal_in_km/s": 2.47, "Debye_mean_of_the_sound_speeds_in_km/s": 2.73, "highest_sound_speed_in_any_direction_in_km/s": 4.33, "lowest_sound_speed_in_any_direction_in_km/s": 2.26, "acoustic_impedance_of_a_polycrystal_in_MRayl": 35.2, "Debye_temperature_from_the_elastic_constants_in_K": 289, "least_lattice_thermal_conductivity_at_300_K_by_Cahill's_model_in_W/(m_K)": 0.61, "lattice_thermal_conductivity_at_300_K_by_Slack's_formula_in_W/(m_K)": null}, "notes_on_the_results": {"notes": ["Sound, from the elastic constants by VASP's LAK: in a polycrystal 4.20 km/s lengthwise and 2.47 in shear, from a bulk modulus of 79.6 GPa, a shear modulus of 51.0 GPa and a density of 8.39 g/cm³. Its acoustic impedance is 35.2 MRayl.", "The three waves' speeds in km/s are 4.05, 2.68 and 2.39 along a; 4.11, 2.68 and 2.68 along c. Over all directions they range from 2.26 to 4.33.", "Debye temperature: 289 K, from a mean speed of 2.73 km/s, which is over the single crystal's directions and weights the slowest waves most.", "Cahill's model gives 0.61 W/(m K) at 300 K for the conductivity that its lattice would have as a glass, which is roughly the least that it could have.", "In LAK it is a metal, whose electrons carry and scatter heat, so Slack's estimate is left out."], "on_the_method": {"caveats": ["Its ground state is ferrimagnetic by opposed spins, unequal in size or number, on sites that are all alike in the starting structure."]}}, "run_times": {"this_calculation": ["The learned potential PET-OMat, finite-difference Hessian to precondition DFT's relaxation, 7 runs (9 atoms): 14 to 16 s each on 4 vCPUs (AMD EPYC), summing to 1.8 min.", "VASP, LAK relaxation in a fixed cell for the elastic constants, 7 runs (9 atoms, 832 k-points, spin-polarised): from 65 min (6 steps) to 2.8 h (8 steps) on 32 vCPUs, summing to 14 h.", "Together these used 452 vCPU-hours."]}}